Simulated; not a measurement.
{"formula": "LaCrAs2", "space_group": "R-3m", "property": "electric field gradients and quadrupole couplings", "method": {"name": "r²SCAN", "program": "dft", "known_error": "In our tests on 74 crystals, none a known magnet or with a U, 83 quadrupole couplings lay typically 10% from the measured ones, but small ones can be far off, and in four salts with nearly degenerate d orbitals Fe's Mössbauer splittings were mostly 1.6 to 3 times too large."}, "notes": ["The gradients are for atoms at rest. Vzz is the tensor's principal value of largest size. A coupling is the size of eQVzz/h, for the isotope's tabulated quadrupole moment Q (Stone, IAEA, INDC(NDS)-0833, 2021).", "The gradients are those of the magnetic state, whose order, uneven filling of the orbitals or slight distortion can give a site a gradient or an asymmetry that the structure's symmetry forbids. Where it makes a site's atoms differ, the largest is given. An NQR line leaves out the hyperfine field of that order, which would split it.", "The remaining notes are on the crystal's structure and ground state.", "r²SCAN puts the magnetic metals Cr, Fe and Co too low in energy beside many of their compounds, so one that has been made can seem unstable, most of all where that element is among its competing phases.", "r²SCAN can give a metal moments that are too large, or that the real one lacks, and can choose the wrong order."], "caution": "Some of these results are doubtful; see the notes after them.", "values": {"sites": {"La": {"Vzz_1e21_V_per_m2": 2.78, "asymmetry": 0.0, "isotope": "139La", "quadrupole_coupling_size_MHz": 13.9, "highest_NQR_line_MHz": 2.97}, "Cr": {"Vzz_1e21_V_per_m2": 1.18, "asymmetry": 0.0, "isotope": "53Cr", "quadrupole_coupling_size_MHz": 4.27, "highest_NQR_line_MHz": 2.14}, "As": {"Vzz_1e21_V_per_m2": 1.26, "asymmetry": 0.0, "Vzz_axis": "along c", "isotope": "75As", "quadrupole_coupling_size_MHz": 9.49, "highest_NQR_line_MHz": 4.74}}}, "structure": {"cell": {"a": 4.074, "c": 18.558}, "sites": [["La", "3a", 0, 0, 0], ["Cr", "3b", 0, 0, 0.5], ["As", "6c", 0, 0, 0.232]], "relaxed_in": "r²SCAN", "starting_structure": "a calculated one from the Alexandria database"}, "ground_state": {"method": "r²SCAN", "program": "dft", "energy_above_hull_meV_per_atom": 89, "magnetic_order": "antiferromagnetic"}, "notes_on_the_results": {"notes": ["By Löwdin's projections, As's p orbital along the axis of Vzz holds 1.26 electrons, and the two across it 1.31 each on average. These counts move charge from anions to cations, so they compare only between sites with like neighbours, and to about 0.03 electron. In our tests an imbalance of under 0.2 electron followed the gradient poorly.", "At La and Cr, a coarser mesh of k-points may change the gradient by up to a quarter, or by 0.04 × 10²¹ V/m² where it is small."]}, "run_times": {"this_property": ["r²SCAN single point with electric field gradients, 2 runs (8 atoms, spin-polarised): 25 s (1,024 k-points) and 51 s (2,646 k-points) on 16 vCPUs (Intel Xeon).", "r²SCAN single point (8 atoms, 1,352 k-points, spin-polarised): 44 s on 16 vCPUs (Intel Xeon).", "Together these used 32 vCPU-minutes."]}}